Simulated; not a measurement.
{"material": "amorphous AlDyO₃ on 4H-SiC", "family": "amorphous insulators on GaN and silicon carbide", "design": {"channel": "4H-SiC", "host": "Dy", "guest": "Al", "share": 0.5, "nitrogen": 0}, "what": "one periodic stack of amorphous AlDyO₃ and 4H-SiC(0001), with two interfaces", "formula": "Al20Dy20C120H24O72Si120", "method": "Quenched from the melt with the learned potential PET-MAD, and partly relaxed in r²SCAN (our DFT code) with the channel's inner planes held. The barriers use this stack's line-up, HSE06 edges for the channel, and dielectric-dependent PBE0 edges for the vibrating glass. The channel is two mirrored halves, whose backs are capped with hydrogen and face each other across a gap.", "check_against_measurements": {"summary": "Barriers for holes were compared with 18 photoemission values from three groups, mostly of simple oxides on GaN. A change of insulator within one group's values was 0.63 eV off, against 1.03 eV for predicting no change, but among the metal oxides alone it was hardly better than predicting no change. Barriers for electrons failed the same check (1.6 eV off, no better than no change), and oxynitrides, the interface's own dipole and the other properties are unchecked.", "properties": {"barrier for holes": {"bar": "missed, with an error in a change of 0.63 eV, where 0.5 was allowed and predicting no change gives 1.03", "least_change_taken_as_resolved": "0.65 eV"}}, "failed": {"barrier for electrons": "an error in a change of 1.63 eV, against a bar of 0.50 and 1.60 for predicting no change"}}, "known_limit": "Against 12 measured cases on GaN and SiC, ten of this method's conduction edges were within about 0.8 eV, as often high as low. MgO's was about 3 eV too low, and that of an oxide of Al and Ti 1.5 eV too high. So a change in the barrier for electrons between insulators was no better than predicting none. Where our DFT code holds a lanthanide's 4f shell in the core, it uses pslibrary's PAW files with an added f projector. That projector was set by agreement with VASP, so a repeat in VASP isn't wholly independent.", "caveats": ["The learned potential treated Dy as Y. DFT has Dy with its 4f shell in the core, so the edges leave out any 4f levels.", "By our own rule, a cell is partly crystallised if its cations' strongest Bragg peak is over half a perfect crystal's. Glassy ones have 0.15 to 0.4 of it, and some lie between.", "The hybrid's gaps of these glasses can miss those of real films by about 2 eV either way. Silica's is 9.9 eV against a measured 8.9 (Afanas'ev and Stesmans, 2000), and MgO's barriers on GaN are 2.3 eV for holes and 0.1 for electrons, against a measured 1.2 and 2.8 (Supardan and colleagues, 2019)."], "against_photoemission": "This very pair wasn't compared. In the check's Al₂O₃ on 4H-SiC, the insulator's conduction edge over the channel's valence edge is 0.82 eV below one group's measured value, and the barrier for holes is 0.71 eV above one group's measured value. In the check's Al₂Hf₂O₇ on 4H-SiC, the insulator's conduction edge over the channel's valence edge is 0.24 eV below one group's measured value, and the barrier for holes is 1.01 eV above one group's measured value. This design may miss by another amount.", "quench_ps": 13.8, "partly_crystallised": false, "strongest_bragg_peak_of_the_cations": 0.259, "barriers_ev": {"electrons": 0.966, "holes": 2.198}, "r2scan_gap_at_one_k_point_ev": 2.766, "largest_force_left_ev_angstrom": 0.108, "structure_from_learned_potential": {"lattice_angstrom": [[9.228, 5.328, 0.0], [-9.228, 5.328, 0.0], [0.0, 0.0, 44.608]], "sites_fractional": [["Si", 0.004, 0.4996, 0.615], ["Si", 0.1615, 0.8318, 0.6141], ["Si", 0.9992, 0.9987, 0.614], ["Si", 0.1659, 0.3351, 0.6128], ["Si", 0.3371, 0.6732, 0.615], ["Si", 0.3382, 0.1634, 0.6146], ["Si", 0.4952, 0.4937, 0.615], ["Si", 0.6642, 0.8307, 0.6141], ["Si", 0.5023, 0.0016, 0.6133], ["Si", 0.6712, 0.3299, 0.6161], ["Si", 0.832, 0.6658, 0.6151], ["Si", 0.8367, 0.1679, 0.6134], ["C", 0.1678, 0.6678, 0.6008], ["C", 0.3324, 0.9965, 0.6004], ["C", 0.1694, 0.1663, 0.6013], ["C", 0.3337, 0.5029, 0.6007], ["C", 0.5019, 0.8351, 0.5997], ["C", 0.503, 0.3311, 0.6011], ["C", 0.664, 0.663, 0.6012], ["C", 0.8331, 0.9987, 0.6006], ["C", 0.6691, 0.1658, 0.5998], ["C", 0.8357, 0.5003, 0.6019], ["C", 0.9972, 0.8325, 0.5998], ["C", 1.0, 0.3337, 0.5991], ["Si", 0.1668, 0.6668, 0.5581], ["Si", 0.333, 0.9993, 0.5578], ["Si", 0.1673, 0.1664, 0.5581], ["Si", 0.3336, 0.501, 0.5581], ["Si", 0.5002, 0.8335, 0.5576], ["Si", 0.5008, 0.333, 0.5584], ["Si", 0.6661, 0.6657, 0.5583], ["Si", 0.833, 0.9996, 0.5578], ["Si", 0.6671, 0.1667, 0.5577], ["Si", 0.8336, 0.5, 0.5586], ["Si", 0.9993, 0.833, 0.5577], ["Si", 0.9997, 0.3337, 0.5574], ["C", 0.1667, 0.5, 0.5439], ["C", 0.3333, 0.8333, 0.5439], ["C", 0.1667, 1.0, 0.5439], ["C", 0.3333, 0.3333, 0.5439], ["C", 0.5, 0.6667, 0.5439], ["C", 0.5, 0.1667, 0.5439], ["C", 0.6667, 0.5, 0.5439], ["C", 0.8333, 0.8333, 0.5439], ["C", 0.6667, 1.0, 0.5439], ["C", 0.8333, 0.3333, 0.5439], ["C", 0.0, 0.6667, 0.5439], ["C", 0.0, 0.1667, 0.5439], ["Si", 0.1667, 0.5, 0.5014], ["Si", 0.3333, 0.8333, 0.5014], ["Si", 0.1667, 1.0, 0.5014], ["Si", 0.3333, 0.3333, 0.5014], ["Si", 0.5, 0.6667, 0.5014], ["Si", 0.5, 0.1667, 0.5014], ["Si", 0.6667, 0.5, 0.5014], ["Si", 0.8333, 0.8333, 0.5014], ["Si", 0.6667, 1.0, 0.5014], ["Si", 0.8333, 0.3333, 0.5014], ["Si", 0.0, 0.6667, 0.5014], ["Si", 0.0, 0.1667, 0.5014], ["C", 0.1667, 0.6667, 0.4873], ["C", 0.3333, 0.0, 0.4873], ["C", 0.1667, 0.1667, 0.4873], ["C", 0.3333, 0.5, 0.4873], ["C", 0.5, 0.8333, 0.4873], ["C", 0.5, 0.3333, 0.4873], ["C", 0.6667, 0.6667, 0.4873], ["C", 0.8333, 0.0, 0.4873], ["C", 0.6667, 0.1667, 0.4873], ["C", 0.8333, 0.5, 0.4873], ["C", 0.0, 0.8333, 0.4873], ["C", 0.0, 0.3333, 0.4873], ["Si", 0.1667, 0.6667, 0.445], ["Si", 0.3333, 0.0, 0.445], ["Si", 0.1667, 0.1667, 0.445], ["Si", 0.3333, 0.5, 0.445], ["Si", 0.5, 0.8333, 0.445], ["Si", 0.5, 0.3333, 0.445], ["Si", 0.6667, 0.6667, 0.445], ["Si", 0.8333, 0.0, 0.445], ["Si", 0.6667, 0.1667, 0.445], ["Si", 0.8333, 0.5, 0.445], ["Si", 0.0, 0.8333, 0.445], ["Si", 0.0, 0.3333, 0.445], ["C", 1.0, 0.5, 0.431], ["C", 0.1667, 0.8333, 0.431], ["C", 0.0, 0.0, 0.431], ["C", 0.1667, 0.3333, 0.431], ["C", 0.3333, 0.6667, 0.431], ["C", 0.3333, 0.1667, 0.431], ["C", 0.5, 0.5, 0.431], ["C", 0.6667, 0.8333, 0.431], ["C", 0.5, 1.0, 0.431], ["C", 0.6667, 0.3333, 0.431], ["C", 0.8333, 0.6667, 0.431], ["C", 0.8333, 0.1667, 0.431], ["Si", 1.0, 0.5, 0.3886], ["Si", 0.1667, 0.8333, 0.3886], ["Si", 0.0, 0.0, 0.3886], ["Si", 0.1667, 0.3333, 0.3886], ["Si", 0.3333, 0.6667, 0.3886], ["Si", 0.3333, 0.1667, 0.3886], ["Si", 0.5, 0.5, 0.3886], ["Si", 0.6667, 0.8333, 0.3886], ["Si", 0.5, 1.0, 0.3886], ["Si", 0.6667, 0.3333, 0.3886], ["Si", 0.8333, 0.6667, 0.3886], ["Si", 0.8333, 0.1667, 0.3886], ["C", 0.1667, 0.6667, 0.3744], ["C", 0.3333, 0.0, 0.3744], ["C", 0.1667, 0.1667, 0.3744], ["C", 0.3333, 0.5, 0.3744], ["C", 0.5, 0.8333, 0.3744], ["C", 0.5, 0.3333, 0.3744], ["C", 0.6667, 0.6667, 0.3744], ["C", 0.8333, 0.0, 0.3744], ["C", 0.6667, 0.1667, 0.3744], ["C", 0.8333, 0.5, 0.3744], ["C", 0.0, 0.8333, 0.3744], ["C", 0.0, 0.3333, 0.3744], ["H", 0.1667, 0.6667, 0.3504], ["H", 0.3333, 0.0, 0.3504], ["H", 0.1667, 0.1667, 0.3504], ["H", 0.3333, 0.5, 0.3504], ["H", 0.5, 0.8333, 0.3504], ["H", 0.5, 0.3333, 0.3504], ["H", 0.6667, 0.6667, 0.3504], ["H", 0.8333, 0.0, 0.3504], ["H", 0.6667, 0.1667, 0.3504], ["H", 0.8333, 0.5, 0.3504], ["H", 0.0, 0.8333, 0.3504], ["H", 0.0, 0.3333, 0.3504], ["Si", 1.0, 0.5028, 0.0002], ["Si", 0.1676, 0.8365, 0.9997], ["Si", 0.9983, 0.0034, 0.997], ["Si", 0.1643, 0.3343, 0.9978], ["Si", 0.3404, 0.674, 0.999], ["Si", 0.3302, 0.1652, 0.9995], ["Si", 0.5052, 0.504, 0.9981], ["Si", 0.6664, 0.8358, 1.0], ["Si", 0.4949, 0.9993, 0.0014], ["Si", 0.6673, 0.3313, 0.0022], ["Si", 0.8343, 0.6694, 0.0019], ["Si", 0.832, 0.1708, 0.9989], ["C", 0.1685, 0.6689, 0.0129], ["C", 0.3302, 0.0014, 0.015], ["C", 0.1653, 0.1686, 0.0127], ["C", 0.3353, 0.5016, 0.0118], ["C", 0.5021, 0.836, 0.0148], ["C", 0.499, 0.3343, 0.0129], ["C", 0.6665, 0.6689, 0.0143], ["C", 0.8331, 0.0035, 0.0127], ["C", 0.6655, 0.1648, 0.0149], ["C", 0.8342, 0.5017, 0.0147], ["C", 0.0012, 0.8375, 0.0135], ["C", 0.9996, 0.3358, 0.0136], ["Si", 0.1671, 0.667, 0.056], ["Si", 0.3323, 0.0002, 0.0568], ["Si", 0.1661, 0.1668, 0.0556], ["Si", 0.3337, 0.5001, 0.0554], ["Si", 0.5005, 0.8336, 0.0567], ["Si", 0.4992, 0.3335, 0.0561], ["Si", 0.666, 0.6669, 0.0566], ["Si", 0.8335, 0.0009, 0.0558], ["Si", 0.6668, 0.1659, 0.0568], ["Si", 0.8339, 0.5003, 0.0569], ["Si", 0.0007, 0.835, 0.0561], ["Si", 0.0, 0.3336, 0.0561], ["C", 0.1667, 0.5, 0.0704], ["C", 0.3333, 0.8333, 0.0704], ["C", 0.1667, 1.0, 0.0704], ["C", 0.3333, 0.3333, 0.0704], ["C", 0.5, 0.6667, 0.0704], ["C", 0.5, 0.1667, 0.0704], ["C", 0.6667, 0.5, 0.0704], ["C", 0.8333, 0.8333, 0.0704], ["C", 0.6667, 1.0, 0.0704], ["C", 0.8333, 0.3333, 0.0704], ["C", 0.0, 0.6667, 0.0704], ["C", 0.0, 0.1667, 0.0704], ["Si", 0.1667, 0.5, 0.1129], ["Si", 0.3333, 0.8333, 0.1129], ["Si", 0.1667, 1.0, 0.1129], ["Si", 0.3333, 0.3333, 0.1129], ["Si", 0.5, 0.6667, 0.1129], ["Si", 0.5, 0.1667, 0.1129], ["Si", 0.6667, 0.5, 0.1129], ["Si", 0.8333, 0.8333, 0.1129], ["Si", 0.6667, 1.0, 0.1129], ["Si", 0.8333, 0.3333, 0.1129], ["Si", 0.0, 0.6667, 0.1129], ["Si", 0.0, 0.1667, 0.1129], ["C", 0.1667, 0.6667, 0.127], ["C", 0.3333, 0.0, 0.127], ["C", 0.1667, 0.1667, 0.127], ["C", 0.3333, 0.5, 0.127], ["C", 0.5, 0.8333, 0.127], ["C", 0.5, 0.3333, 0.127], ["C", 0.6667, 0.6667, 0.127], ["C", 0.8333, 0.0, 0.127], ["C", 0.6667, 0.1667, 0.127], ["C", 0.8333, 0.5, 0.127], ["C", 0.0, 0.8333, 0.127], ["C", 0.0, 0.3333, 0.127], ["Si", 0.1667, 0.6667, 0.1693], ["Si", 0.3333, 0.0, 0.1693], ["Si", 0.1667, 0.1667, 0.1693], ["Si", 0.3333, 0.5, 0.1693], ["Si", 0.5, 0.8333, 0.1693], ["Si", 0.5, 0.3333, 0.1693], ["Si", 0.6667, 0.6667, 0.1693], ["Si", 0.8333, 0.0, 0.1693], ["Si", 0.6667, 0.1667, 0.1693], ["Si", 0.8333, 0.5, 0.1693], ["Si", 0.0, 0.8333, 0.1693], ["Si", 0.0, 0.3333, 0.1693], ["C", 1.0, 0.5, 0.1833], ["C", 0.1667, 0.8333, 0.1833], ["C", 0.0, 0.0, 0.1833], ["C", 0.1667, 0.3333, 0.1833], ["C", 0.3333, 0.6667, 0.1833], ["C", 0.3333, 0.1667, 0.1833], ["C", 0.5, 0.5, 0.1833], ["C", 0.6667, 0.8333, 0.1833], ["C", 0.5, 1.0, 0.1833], ["C", 0.6667, 0.3333, 0.1833], ["C", 0.8333, 0.6667, 0.1833], ["C", 0.8333, 0.1667, 0.1833], ["Si", 1.0, 0.5, 0.2258], ["Si", 0.1667, 0.8333, 0.2258], ["Si", 0.0, 0.0, 0.2258], ["Si", 0.1667, 0.3333, 0.2258], ["Si", 0.3333, 0.6667, 0.2258], ["Si", 0.3333, 0.1667, 0.2258], ["Si", 0.5, 0.5, 0.2258], ["Si", 0.6667, 0.8333, 0.2258], ["Si", 0.5, 1.0, 0.2258], ["Si", 0.6667, 0.3333, 0.2258], ["Si", 0.8333, 0.6667, 0.2258], ["Si", 0.8333, 0.1667, 0.2258], ["C", 0.1667, 0.6667, 0.2399], ["C", 0.3333, 0.0, 0.2399], ["C", 0.1667, 0.1667, 0.2399], ["C", 0.3333, 0.5, 0.2399], ["C", 0.5, 0.8333, 0.2399], ["C", 0.5, 0.3333, 0.2399], ["C", 0.6667, 0.6667, 0.2399], ["C", 0.8333, 0.0, 0.2399], ["C", 0.6667, 0.1667, 0.2399], ["C", 0.8333, 0.5, 0.2399], ["C", 0.0, 0.8333, 0.2399], ["C", 0.0, 0.3333, 0.2399], ["H", 0.1667, 0.6667, 0.2639], ["H", 0.3333, 0.0, 0.2639], ["H", 0.1667, 0.1667, 0.2639], ["H", 0.3333, 0.5, 0.2639], ["H", 0.5, 0.8333, 0.2639], ["H", 0.5, 0.3333, 0.2639], ["H", 0.6667, 0.6667, 0.2639], ["H", 0.8333, 0.0, 0.2639], ["H", 0.6667, 0.1667, 0.2639], ["H", 0.8333, 0.5, 0.2639], ["H", 0.0, 0.8333, 0.2639], ["H", 0.0, 0.3333, 0.2639], ["Al", 0.1586, 0.7063, 0.7872], ["O", 0.8338, 0.6791, 0.6522], ["O", 0.6591, 0.4064, 0.7837], ["O", 0.136, 0.8264, 0.6508], ["O", 0.3805, 0.2599, 0.7713], ["Al", 0.7243, 0.2071, 0.6783], ["Al", 0.1465, 0.0003, 0.8745], ["O", 0.1709, 0.8425, 0.9625], ["O", 0.3109, 0.1015, 0.8575], ["O", 0.7578, 0.009, 0.9062], ["O", 0.4514, 0.3854, 0.8324], ["O", 0.9045, 0.3213, 0.9073], ["Dy", 0.4098, 0.5322, 0.8683], ["O", 0.1783, 0.3905, 0.8978], ["O", 0.3231, 0.1309, 0.7071], ["Dy", 0.9783, 0.1489, 0.9257], ["Dy", 0.9572, 0.2546, 0.7382], ["O", 0.0664, 0.784, 0.7704], ["O", 0.0177, 0.0649, 0.8763], ["O", 0.0895, 0.0297, 0.7607], ["O", 0.4593, 0.0854, 0.9167], ["O", 0.506, 0.7392, 0.7071], ["Dy", 0.5176, 0.3129, 0.9316], ["Dy", 0.2331, 0.9584, 0.7388], ["O", 0.1247, 0.6443, 0.9026], ["Al", 0.9811, 0.8288, 0.6725], ["O", 0.059, 0.7914, 0.7058], ["O", 0.6818, 0.31, 0.6517], ["O", 0.3565, 0.6897, 0.9626], ["O", 0.3532, 0.7072, 0.6517], ["O", 0.0179, 0.1773, 0.6959], ["Al", 0.5003, 0.4073, 0.7952], ["Dy", 0.7836, 0.3576, 0.8163], ["Al", 0.0278, 0.3476, 0.6753], ["O", 0.7835, 0.0505, 0.7545], ["Al", 0.4659, 0.945, 0.7988], ["O", 0.8792, 0.325, 0.6997], ["Dy", 0.1359, 0.7023, 0.8534], ["O", 0.0396, 0.8472, 0.8497], ["O", 0.8533, 0.1765, 0.6507], ["Al", 0.7895, 0.3776, 0.8853], ["O", 0.6293, 0.1036, 0.8097], ["Al", 0.6129, 0.7246, 0.7998], ["O", 0.9772, 0.2866, 0.846], ["O", 0.228, 0.6175, 0.7669], ["Al", 0.4622, 0.2707, 0.8603], ["O", 0.8295, 0.6728, 0.9652], ["O", 0.8994, 0.2712, 0.7883], ["Al", 0.8638, 0.0178, 0.6794], ["Al", 0.1973, 0.1999, 0.7765], ["Al", 0.9955, 0.1375, 0.8425], ["O", 0.4706, 0.9869, 0.9658], ["Al", 0.3023, 0.9982, 0.9397], ["O", 0.4397, 0.4346, 0.7124], ["Dy", 0.3457, 0.5445, 0.739], ["O", 0.1229, 0.1744, 0.8132], ["O", 0.5809, 0.1773, 0.7037], ["O", 0.7624, 0.4435, 0.9186], ["O", 0.3468, 0.1521, 0.6515], ["O", 0.8342, 0.1915, 0.9617], ["Al", 0.0556, 0.4174, 0.875], ["O", 0.9901, 0.5016, 0.962], ["Dy", 0.5704, 0.9441, 0.7348], ["Dy", 0.1954, 0.5329, 0.9343], ["Dy", 0.1241, 0.4238, 0.8051], ["O", 0.6511, 0.8279, 0.6512], ["Dy", 0.6276, 0.6293, 0.685], ["O", 0.57, 0.8593, 0.7873], ["Dy", 0.277, 0.2822, 0.6823], ["O", 0.5348, 0.5166, 0.9605], ["O", 0.3312, 0.1552, 0.9622], ["O", 0.1707, 0.3364, 0.7613], ["Dy", 0.1733, 0.6776, 0.6839], ["O", 0.8497, 0.8554, 0.6975], ["O", 0.42, 0.9801, 0.7625], ["O", 0.5097, 0.7256, 0.8988], ["O", 0.1552, 0.3351, 0.6492], ["O", 0.0258, 0.5669, 0.8093], ["O", 0.5979, 0.7012, 0.839], ["O", 0.4778, 0.4769, 0.6515], ["Dy", 0.7377, 0.8423, 0.8762], ["O", 0.9862, 0.9858, 0.6515], ["Dy", 0.9854, 0.7183, 0.927], ["O", 0.0252, 0.4958, 0.6517], ["Al", 0.4178, 0.074, 0.6808], ["O", 0.5065, 0.0062, 0.6508], ["O", 0.6446, 0.2983, 0.8599], ["Dy", 0.5516, 0.914, 0.9282], ["O", 0.2919, 0.8267, 0.8139], ["O", 0.4594, 0.3762, 0.8911], ["O", 0.4884, 0.5585, 0.7809], ["O", 0.1555, 0.9394, 0.9109], ["O", 0.9311, 0.4887, 0.8618], ["Al", 0.6884, 0.6859, 0.9456], ["Al", 0.7651, 0.0679, 0.7944], ["O", 0.842, 0.9999, 0.823], ["Dy", 0.5596, 0.3363, 0.7343], ["O", 0.7237, 0.5553, 0.7198], ["Al", 0.515, 0.8556, 0.673], ["O", 0.373, 0.8946, 0.6978], ["O", 0.785, 0.7289, 0.9114], ["O", 0.6954, 0.0172, 0.6909], ["O", 0.1504, 0.3354, 0.9612], ["O", 0.7852, 0.7685, 0.7838], ["O", 0.678, 0.3229, 0.9661], ["Al", 0.8318, 0.3496, 0.9438], ["O", 0.9921, 0.0107, 0.9608], ["Dy", 0.9921, 0.9051, 0.8047], ["Dy", 0.8753, 0.7486, 0.7402], ["O", 0.6611, 0.8228, 0.9626], ["O", 0.2163, 0.541, 0.8489], ["O", 0.1698, 0.4753, 0.7022]]}, "structure_after_r2scan": {"lattice_angstrom": [[9.228, 5.328, 0.0], [-9.228, 5.328, 0.0], [0.0, 0.0, 44.608]], "sites_fractional": [["Si", 0.0035, 0.4982, 0.6151], ["Si", 0.1602, 0.8301, 0.6143], ["Si", 0.998, 0.997, 0.6143], ["Si", 0.1648, 0.3333, 0.613], ["Si", 0.3361, 0.6718, 0.6151], ["Si", 0.3371, 0.1621, 0.6149], ["Si", 0.4941, 0.4921, 0.6152], ["Si", 0.6632, 0.8293, 0.6143], ["Si", 0.5013, 0.0004, 0.6134], ["Si", 0.6703, 0.3285, 0.6163], ["Si", 0.8308, 0.6642, 0.6153], ["Si", 0.8361, 0.167, 0.6135], ["C", 0.1671, 0.6667, 0.6009], ["C", 0.3314, 0.9953, 0.6006], ["C", 0.1683, 0.1647, 0.6015], ["C", 0.3327, 0.5014, 0.6008], ["C", 0.5011, 0.8341, 0.5998], ["C", 0.5022, 0.33, 0.6012], ["C", 0.6632, 0.6619, 0.6013], ["C", 0.8324, 0.9977, 0.6008], ["C", 0.6683, 0.1646, 0.5999], ["C", 0.835, 0.4991, 0.602], ["C", 0.9964, 0.8314, 0.6], ["C", 0.9993, 0.3325, 0.5991], ["Si", 0.1667, 0.6665, 0.5582], ["Si", 0.3328, 0.9989, 0.558], ["Si", 0.1672, 0.166, 0.5583], ["Si", 0.3334, 0.5008, 0.5582], ["Si", 0.5001, 0.8334, 0.5577], ["Si", 0.5007, 0.3327, 0.5585], ["Si", 0.6658, 0.6654, 0.5584], ["Si", 0.8329, 0.9993, 0.558], ["Si", 0.667, 0.1664, 0.5578], ["Si", 0.8335, 0.4997, 0.5588], ["Si", 0.999, 0.8327, 0.5579], ["Si", 0.9995, 0.3334, 0.5575], ["C", 0.1667, 0.5, 0.5439], ["C", 0.3333, 0.8333, 0.5439], ["C", 0.1667, 1.0, 0.5439], ["C", 0.3333, 0.3333, 0.5439], ["C", 0.5, 0.6667, 0.5439], ["C", 0.5, 0.1667, 0.5439], ["C", 0.6667, 0.5, 0.5439], ["C", 0.8333, 0.8333, 0.5439], ["C", 0.6667, 1.0, 0.5439], ["C", 0.8333, 0.3333, 0.5439], ["C", 0.0, 0.6667, 0.5439], ["C", 0.0, 0.1667, 0.5439], ["Si", 0.1667, 0.5, 0.5014], ["Si", 0.3333, 0.8333, 0.5014], ["Si", 0.1667, 1.0, 0.5014], ["Si", 0.3333, 0.3333, 0.5014], ["Si", 0.5, 0.6667, 0.5014], ["Si", 0.5, 0.1667, 0.5014], ["Si", 0.6667, 0.5, 0.5014], ["Si", 0.8333, 0.8333, 0.5014], ["Si", 0.6667, 1.0, 0.5014], ["Si", 0.8333, 0.3333, 0.5014], ["Si", 0.0, 0.6667, 0.5014], ["Si", 0.0, 0.1667, 0.5014], ["C", 0.1667, 0.6667, 0.4873], ["C", 0.3333, 0.0, 0.4873], ["C", 0.1667, 0.1667, 0.4873], ["C", 0.3333, 0.5, 0.4873], ["C", 0.5, 0.8333, 0.4873], ["C", 0.5, 0.3333, 0.4873], ["C", 0.6667, 0.6667, 0.4873], ["C", 0.8333, 0.0, 0.4873], ["C", 0.6667, 0.1667, 0.4873], ["C", 0.8333, 0.5, 0.4873], ["C", 0.0, 0.8333, 0.4873], ["C", 0.0, 0.3333, 0.4873], ["Si", 0.1667, 0.6667, 0.445], ["Si", 0.3333, 0.0, 0.445], ["Si", 0.1667, 0.1667, 0.445], ["Si", 0.3333, 0.5, 0.445], ["Si", 0.5, 0.8333, 0.445], ["Si", 0.5, 0.3333, 0.445], ["Si", 0.6667, 0.6667, 0.445], ["Si", 0.8333, 0.0, 0.445], ["Si", 0.6667, 0.1667, 0.445], ["Si", 0.8333, 0.5, 0.445], ["Si", 0.0, 0.8333, 0.445], ["Si", 0.0, 0.3333, 0.445], ["C", 1.0, 0.5, 0.431], ["C", 0.1667, 0.8333, 0.431], ["C", 0.0, 0.0, 0.431], ["C", 0.1667, 0.3333, 0.431], ["C", 0.3333, 0.6667, 0.431], ["C", 0.3333, 0.1667, 0.431], ["C", 0.5, 0.5, 0.431], ["C", 0.6667, 0.8333, 0.431], ["C", 0.5, 1.0, 0.431], ["C", 0.6667, 0.3333, 0.431], ["C", 0.8333, 0.6667, 0.431], ["C", 0.8333, 0.1667, 0.431], ["Si", 1.0, 0.5, 0.3886], ["Si", 0.1667, 0.8333, 0.3886], ["Si", 0.0, 0.0, 0.3886], ["Si", 0.1667, 0.3333, 0.3886], ["Si", 0.3333, 0.6667, 0.3886], ["Si", 0.3333, 0.1667, 0.3886], ["Si", 0.5, 0.5, 0.3886], ["Si", 0.6667, 0.8333, 0.3886], ["Si", 0.5, 1.0, 0.3886], ["Si", 0.6667, 0.3333, 0.3886], ["Si", 0.8333, 0.6667, 0.3886], ["Si", 0.8333, 0.1667, 0.3886], ["C", 0.1667, 0.6667, 0.3744], ["C", 0.3333, 0.0, 0.3744], ["C", 0.1667, 0.1667, 0.3744], ["C", 0.3333, 0.5, 0.3744], ["C", 0.5, 0.8333, 0.3744], ["C", 0.5, 0.3333, 0.3744], ["C", 0.6667, 0.6667, 0.3744], ["C", 0.8333, 0.0, 0.3744], ["C", 0.6667, 0.1667, 0.3744], ["C", 0.8333, 0.5, 0.3744], ["C", 0.0, 0.8333, 0.3744], ["C", 0.0, 0.3333, 0.3744], ["H", 0.1667, 0.6667, 0.3504], ["H", 0.3333, 0.0, 0.3504], ["H", 0.1667, 0.1667, 0.3504], ["H", 0.3333, 0.5, 0.3504], ["H", 0.5, 0.8333, 0.3504], ["H", 0.5, 0.3333, 0.3504], ["H", 0.6667, 0.6667, 0.3504], ["H", 0.8333, 0.0, 0.3504], ["H", 0.6667, 0.1667, 0.3504], ["H", 0.8333, 0.5, 0.3504], ["H", 0.0, 0.8333, 0.3504], ["H", 0.0, 0.3333, 0.3504], ["Si", 0.9992, 0.502, 0.0004], ["Si", 0.1669, 0.8353, 0.9998], ["Si", 0.9983, 0.0028, 0.9972], ["Si", 0.1636, 0.333, 0.9982], ["Si", 0.3404, 0.6731, 0.999], ["Si", 0.3301, 0.1642, 0.9996], ["Si", 0.5051, 0.5032, 0.9982], ["Si", 0.6665, 0.835, 0.0001], ["Si", 0.4941, 0.9983, 0.0014], ["Si", 0.6669, 0.3305, 0.0022], ["Si", 0.8342, 0.6688, 0.0018], ["Si", 0.8316, 0.1699, 0.9991], ["C", 0.1683, 0.668, 0.0129], ["C", 0.3299, 0.0005, 0.0151], ["C", 0.1655, 0.1679, 0.0128], ["C", 0.3351, 0.5008, 0.0118], ["C", 0.5022, 0.8355, 0.0147], ["C", 0.4989, 0.3336, 0.0129], ["C", 0.6667, 0.6683, 0.0144], ["C", 0.833, 0.0029, 0.0128], ["C", 0.6647, 0.164, 0.0149], ["C", 0.8336, 0.5012, 0.0147], ["C", 0.0009, 0.8367, 0.0135], ["C", 0.9992, 0.3352, 0.0137], ["Si", 0.167, 0.6667, 0.056], ["Si", 0.3321, 0.9999, 0.0567], ["Si", 0.1661, 0.1666, 0.0556], ["Si", 0.3338, 0.4998, 0.0554], ["Si", 0.5006, 0.8335, 0.0566], ["Si", 0.4991, 0.3333, 0.056], ["Si", 0.6661, 0.6668, 0.0565], ["Si", 0.8332, 0.0007, 0.0557], ["Si", 0.6665, 0.1654, 0.0567], ["Si", 0.8338, 0.5002, 0.0568], ["Si", 0.0006, 0.8347, 0.056], ["Si", 0.9997, 0.3334, 0.0561], ["C", 0.1667, 0.5, 0.0704], ["C", 0.3333, 0.8333, 0.0704], ["C", 0.1667, 1.0, 0.0704], ["C", 0.3333, 0.3333, 0.0704], ["C", 0.5, 0.6667, 0.0704], ["C", 0.5, 0.1667, 0.0704], ["C", 0.6667, 0.5, 0.0704], ["C", 0.8333, 0.8333, 0.0704], ["C", 0.6667, 1.0, 0.0704], ["C", 0.8333, 0.3333, 0.0704], ["C", 0.0, 0.6667, 0.0704], ["C", 0.0, 0.1667, 0.0704], ["Si", 0.1667, 0.5, 0.1129], ["Si", 0.3333, 0.8333, 0.1129], ["Si", 0.1667, 1.0, 0.1129], ["Si", 0.3333, 0.3333, 0.1129], ["Si", 0.5, 0.6667, 0.1129], ["Si", 0.5, 0.1667, 0.1129], ["Si", 0.6667, 0.5, 0.1129], ["Si", 0.8333, 0.8333, 0.1129], ["Si", 0.6667, 1.0, 0.1129], ["Si", 0.8333, 0.3333, 0.1129], ["Si", 0.0, 0.6667, 0.1129], ["Si", 0.0, 0.1667, 0.1129], ["C", 0.1667, 0.6667, 0.127], ["C", 0.3333, 0.0, 0.127], ["C", 0.1667, 0.1667, 0.127], ["C", 0.3333, 0.5, 0.127], ["C", 0.5, 0.8333, 0.127], ["C", 0.5, 0.3333, 0.127], ["C", 0.6667, 0.6667, 0.127], ["C", 0.8333, 0.0, 0.127], ["C", 0.6667, 0.1667, 0.127], ["C", 0.8333, 0.5, 0.127], ["C", 0.0, 0.8333, 0.127], ["C", 0.0, 0.3333, 0.127], ["Si", 0.1667, 0.6667, 0.1693], ["Si", 0.3333, 0.0, 0.1693], ["Si", 0.1667, 0.1667, 0.1693], ["Si", 0.3333, 0.5, 0.1693], ["Si", 0.5, 0.8333, 0.1693], ["Si", 0.5, 0.3333, 0.1693], ["Si", 0.6667, 0.6667, 0.1693], ["Si", 0.8333, 0.0, 0.1693], ["Si", 0.6667, 0.1667, 0.1693], ["Si", 0.8333, 0.5, 0.1693], ["Si", 0.0, 0.8333, 0.1693], ["Si", 0.0, 0.3333, 0.1693], ["C", 1.0, 0.5, 0.1833], ["C", 0.1667, 0.8333, 0.1833], ["C", 0.0, 0.0, 0.1833], ["C", 0.1667, 0.3333, 0.1833], ["C", 0.3333, 0.6667, 0.1833], ["C", 0.3333, 0.1667, 0.1833], ["C", 0.5, 0.5, 0.1833], ["C", 0.6667, 0.8333, 0.1833], ["C", 0.5, 1.0, 0.1833], ["C", 0.6667, 0.3333, 0.1833], ["C", 0.8333, 0.6667, 0.1833], ["C", 0.8333, 0.1667, 0.1833], ["Si", 1.0, 0.5, 0.2258], ["Si", 0.1667, 0.8333, 0.2258], ["Si", 0.0, 0.0, 0.2258], ["Si", 0.1667, 0.3333, 0.2258], ["Si", 0.3333, 0.6667, 0.2258], ["Si", 0.3333, 0.1667, 0.2258], ["Si", 0.5, 0.5, 0.2258], ["Si", 0.6667, 0.8333, 0.2258], ["Si", 0.5, 1.0, 0.2258], ["Si", 0.6667, 0.3333, 0.2258], ["Si", 0.8333, 0.6667, 0.2258], ["Si", 0.8333, 0.1667, 0.2258], ["C", 0.1667, 0.6667, 0.2399], ["C", 0.3333, 0.0, 0.2399], ["C", 0.1667, 0.1667, 0.2399], ["C", 0.3333, 0.5, 0.2399], ["C", 0.5, 0.8333, 0.2399], ["C", 0.5, 0.3333, 0.2399], ["C", 0.6667, 0.6667, 0.2399], ["C", 0.8333, 0.0, 0.2399], ["C", 0.6667, 0.1667, 0.2399], ["C", 0.8333, 0.5, 0.2399], ["C", 0.0, 0.8333, 0.2399], ["C", 0.0, 0.3333, 0.2399], ["H", 0.1667, 0.6667, 0.2639], ["H", 0.3333, 0.0, 0.2639], ["H", 0.1667, 0.1667, 0.2639], ["H", 0.3333, 0.5, 0.2639], ["H", 0.5, 0.8333, 0.2639], ["H", 0.5, 0.3333, 0.2639], ["H", 0.6667, 0.6667, 0.2639], ["H", 0.8333, 0.0, 0.2639], ["H", 0.6667, 0.1667, 0.2639], ["H", 0.8333, 0.5, 0.2639], ["H", 0.0, 0.8333, 0.2639], ["H", 0.0, 0.3333, 0.2639], ["Al", 0.1566, 0.7062, 0.7869], ["O", 0.8308, 0.6763, 0.6524], ["O", 0.6651, 0.4137, 0.7839], ["O", 0.1329, 0.8216, 0.6511], ["O", 0.386, 0.2664, 0.772], ["Al", 0.7236, 0.2056, 0.6784], ["Al", 0.1466, 0.001, 0.8748], ["O", 0.1697, 0.8402, 0.9625], ["O", 0.311, 0.1075, 0.8584], ["O", 0.7588, 0.0079, 0.907], ["O", 0.4589, 0.3918, 0.8328], ["O", 0.906, 0.3219, 0.9078], ["Dy", 0.4128, 0.5352, 0.8686], ["O", 0.1818, 0.3919, 0.8979], ["O", 0.3236, 0.1309, 0.7075], ["Dy", 0.9784, 0.1486, 0.9261], ["Dy", 0.9627, 0.2591, 0.7383], ["O", 0.0611, 0.7817, 0.7706], ["O", 0.0167, 0.0644, 0.8766], ["O", 0.0976, 0.0347, 0.7618], ["O", 0.4617, 0.0862, 0.9168], ["O", 0.5057, 0.7394, 0.7072], ["Dy", 0.5174, 0.3118, 0.932], ["Dy", 0.2289, 0.954, 0.7384], ["O", 0.1229, 0.6347, 0.9018], ["Al", 0.9784, 0.8242, 0.6726], ["O", 0.0557, 0.7871, 0.7059], ["O", 0.6799, 0.3079, 0.6519], ["O", 0.3567, 0.6873, 0.9626], ["O", 0.3513, 0.7051, 0.6519], ["O", 0.0162, 0.1735, 0.6963], ["Al", 0.5067, 0.4145, 0.7955], ["Dy", 0.786, 0.3611, 0.8166], ["Al", 0.0252, 0.3432, 0.6751], ["O", 0.7848, 0.0567, 0.7542], ["Al", 0.466, 0.9486, 0.7981], ["O", 0.8787, 0.3231, 0.6998], ["Dy", 0.1345, 0.7033, 0.8531], ["O", 0.0405, 0.8503, 0.8493], ["O", 0.8529, 0.1764, 0.6509], ["Al", 0.7896, 0.3759, 0.8854], ["O", 0.6304, 0.1076, 0.8089], ["Al", 0.6126, 0.7295, 0.7998], ["O", 0.9813, 0.2917, 0.8469], ["O", 0.2216, 0.6173, 0.7654], ["Al", 0.4649, 0.2746, 0.8607], ["O", 0.8298, 0.6722, 0.9651], ["O", 0.9021, 0.2747, 0.7887], ["Al", 0.8625, 0.0141, 0.6799], ["Al", 0.2033, 0.2051, 0.7774], ["Al", 0.9977, 0.1415, 0.8429], ["O", 0.4675, 0.9836, 0.9657], ["Al", 0.3052, 0.9962, 0.9402], ["O", 0.4394, 0.4344, 0.7126], ["Dy", 0.3472, 0.5464, 0.7394], ["O", 0.1277, 0.183, 0.8139], ["O", 0.5796, 0.1728, 0.704], ["O", 0.7624, 0.4423, 0.9187], ["O", 0.345, 0.1504, 0.6519], ["O", 0.8332, 0.19, 0.9618], ["Al", 0.0601, 0.4247, 0.8759], ["O", 0.99, 0.5006, 0.9621], ["Dy", 0.5709, 0.9471, 0.7345], ["Dy", 0.1934, 0.5281, 0.9352], ["Dy", 0.1253, 0.4249, 0.8058], ["O", 0.6492, 0.8254, 0.6514], ["Dy", 0.6253, 0.6266, 0.685], ["O", 0.5694, 0.8623, 0.7864], ["Dy", 0.2771, 0.2828, 0.6824], ["O", 0.5356, 0.5156, 0.9606], ["O", 0.3315, 0.1534, 0.9624], ["O", 0.1746, 0.3394, 0.7616], ["Dy", 0.1714, 0.6733, 0.684], ["O", 0.8475, 0.851, 0.6981], ["O", 0.4194, 0.9831, 0.7619], ["O", 0.5164, 0.7246, 0.8994], ["O", 0.1526, 0.3307, 0.6492], ["O", 0.0277, 0.5678, 0.8098], ["O", 0.5991, 0.7082, 0.839], ["O", 0.4762, 0.4747, 0.6516], ["Dy", 0.7422, 0.8433, 0.8768], ["O", 0.9835, 0.9819, 0.6519], ["Dy", 0.9867, 0.7152, 0.9273], ["O", 0.0254, 0.4935, 0.6517], ["Al", 0.4163, 0.072, 0.6808], ["O", 0.5056, 0.0042, 0.651], ["O", 0.6455, 0.2977, 0.86], ["Dy", 0.5524, 0.9115, 0.9284], ["O", 0.2917, 0.828, 0.8132], ["O", 0.464, 0.3806, 0.8915], ["O", 0.488, 0.5622, 0.7815], ["O", 0.1584, 0.9349, 0.9107], ["O", 0.9295, 0.4901, 0.8619], ["Al", 0.689, 0.6851, 0.9454], ["Al", 0.7672, 0.0732, 0.794], ["O", 0.8458, 0.006, 0.8224], ["Dy", 0.5558, 0.3324, 0.7344], ["O", 0.7199, 0.5501, 0.7196], ["Al", 0.5133, 0.8533, 0.673], ["O", 0.3706, 0.8921, 0.6978], ["O", 0.7892, 0.7305, 0.9116], ["O", 0.6944, 0.015, 0.6907], ["O", 0.1486, 0.3328, 0.9616], ["O", 0.784, 0.7719, 0.7836], ["O", 0.6781, 0.322, 0.9661], ["Al", 0.8312, 0.3484, 0.9439], ["O", 0.992, 0.0109, 0.961], ["Dy", 0.9911, 0.9086, 0.8042], ["Dy", 0.8709, 0.7411, 0.7406], ["O", 0.6618, 0.8218, 0.9627], ["O", 0.219, 0.5447, 0.8492], ["O", 0.1697, 0.4701, 0.7021]]}, "definitions": "The barrier for holes is the channel's valence edge less the insulator's, and that for electrons is the insulator's conduction edge less the channel's. By our own rule, the glass's valence edge passes over one filled level for every 20 anions, which in oxides usually puts it 0.2 to 0.7 eV under the highest, and with nitrogen can put it further. Its conduction edge passes over up to as many empty levels that are spread over fewer than ten atoms.", "run_times": ["r²SCAN and HSE06 on the channel's crystal in our DFT code (8 atoms): 8 s on 16 vCPUs (Intel Xeon).", "melt, quench and vibrations of the glass with PET-MAD, 6 runs (110 atoms): 908 to 1,233 s each on 4 vCPUs (Intel Xeon).", "r²SCAN relaxation of the glass in our DFT code, 6 runs (110 atoms): 151 to 735 s each on 16 vCPUs (AMD EPYC, Intel Xeon).", "levels of the glass in our DFT code, once with HSE06 and twice with dielectric-dependent PBE0, 6 runs (110 atoms): 207 to 403 s each on 16 vCPUs (AMD EPYC, Intel Xeon).", "melt and quench of the insulator on the channel with PET-MAD, 10 runs (280 atoms): 691 to 2,024 s each on 16 vCPUs (AMD EPYC, Intel Xeon).", "r²SCAN relaxation of the stack in our DFT code, 10 runs (376 atoms): 154 to 596 s each on 16 vCPUs (AMD EPYC, Intel Xeon)."]}